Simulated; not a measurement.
{"formula": "AgBO2", "space_group": "I-42d", "property": "piezoelectric response", "method": {"name": "r²SCAN, from the Berry phases and stresses of strained cells, the Born charges and the vibrations at Γ, at 0 K", "program": "dft", "known_error": "In our tests of r²SCAN on three crystals like wurtzite, d₃₃ was 2 to 20% from the measured one, and a soft crystal's coefficients, or those whose electrons' and atoms' parts largely cancel, can be much further off."}, "notes": ["The coefficients are the independent ones of one domain, in Voigt's notation, with x along a and y in the plane of a and b. e is for a held strain, and d for a free crystal. Both change sign in the inverted crystal.", "The remaining notes are on the crystal's structure and ground state.", "r²SCAN puts Cu's and Ag's filled d levels too high, so such a compound's gap is typically 0.8 to 1.5 eV too narrow, and can close."], "caution": "Some of these results are doubtful; see the notes after them.", "structure": {"cell": {"a": 4.671, "c": 6.761}, "sites": [["Ag", "4a", 0, 0, 0], ["B", "4b", 0, 0, 0.5], ["O", "8d", 0.4108, 0.25, 0.125]], "relaxed_in": "r²SCAN", "starting_structure": "a guess, made by putting other elements into a known structure and scaling its cell"}, "values": {"largest_longitudinal_e_C_per_m2": 0.04, "largest_longitudinal_d_pC_per_N": 0.1, "largest_shear_d_pC_per_N": 1.8, "size_of_hydrostatic_d_pC_per_N": 0.0, "largest_longitudinal_g_mV_m_per_N": 1.4, "largest_thickness_coupling_k2_percent": 0.0, "largest_shear_thickness_coupling_k2_percent": 0.2, "largest_clamped_film_e31f_C_per_m2": 0.17, "largest_harvesting_figure_GPa": 0.25, "e_C_per_m2": {"e14": -0.12, "e36": 0.15}, "d_pC_per_N": {"d14": -1.3, "d36": 1.8}, "elastic_constants_GPa": {"C11": 348, "C12": 134, "C13": 163, "C33": 276, "C44": 96.3, "C66": 80.7}}, "ground_state": {"method": "r²SCAN", "program": "dft", "energy_above_hull_meV_per_atom": 133, "magnetic_order": "none"}, "notes_on_the_results": {"notes": ["The longitudinal e is largest in size along (x, y, z) = (0.58, 0.58, 0.58), at −0.04 C/m². Of that, −0.54 comes from the electrons with the atoms held, and +0.50 from the atoms' shifts.", "A plate's most nearly longitudinal thickness vibration has a coupling k² of under 0.1%, however the plate is cut. A shear thickness vibration's k² is up to 0.2%, with the normal along the lattice's [110]. Its motion is along (x, y, z) = (0.00, 0.00, 1.00), with an e of 0.12 C/m² in size and a stiffness at zero field of 96.3 GPa. The static permittivity along that normal is 11.4.", "In a film that its substrate holds in the plane, the transverse coefficient e₃₁,f, which is the charge on its faces for a stretch in the plane, is up to 0.17 C/m² in size, with the film's normal along (x, y, z) = (0.37, 0.37, 0.85). With that normal, e₃₁,f is +0.17 C/m² for a stretch along (x, y, z) = (0.60, 0.60, −0.52), against −0.11 for one across that. Of the +0.17, +0.06 comes from the electrons with the atoms held, and +0.11 from the atoms' shifts, to which the vibration at 731 cm⁻¹ (73% O and 27% B, by kinetic energy) gives +0.24. The harvesting figure e₃₁,f²/ε is up to 0.25 GPa, with the normal along (x, y, z) = (0.38, 0.38, 0.84), where the film's relative permittivity is 12.3.", "In size, the largest longitudinal d is 0.1 pC/N, along (x, y, z) = (0.58, 0.58, 0.58). The largest voltage coefficient g of a plate with electrodes on its faces, which is d over the free crystal's permittivity, both along its normal, is 1.4 mV m/N, along (x, y, z) = (0.58, 0.58, 0.56). The largest shear coefficient of any cut is 1.8 pC/N in size, with the field along c, and the shear in the plane normal to the field. The crystal isn't polar, so an equal pressure on all sides gives no polarisation.", "The electrons' and the atoms' parts largely cancel, so e and the figures that follow from it are rough.", "The remaining notes are on the crystal's structure and ground state.", "The crystal's relaxation moved far from the starting structure.", "Another structure of this formula, one from the Materials Project in space group Pbcn, lies 133 meV per atom below the crystal."]}, "run_times": {"this_property": ["r²SCAN DFPT Γ-point phonons, permittivity and Born charges with their ground state (8 atoms, 200 k-points, further k-points of its own for the field's response): 23 s on 16 vCPUs (AMD EPYC).", "r²SCAN single point with Berry-phase polarisation, 5 runs (8 atoms, 6×6×6 k-mesh): 8 to 12 s each on 4 vCPUs (AMD EPYC), summing to 50 s.", "Together these used 9.5 vCPU-minutes."]}}